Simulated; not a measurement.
{"formula": "CsMgPO4", "space_group": "P2_1/c", "property": "effective masses", "method": {"name": "r²SCAN without spin–orbit coupling or phonons, as the bare bands' conductivity masses, averaged over each edge's carriers at 300 K", "program": "The DFT code and BoltzTraP2 26.3.1", "known_error": "We have no test on bands as narrow as its holes', whose masses depend strongly on the functional, and whose real carriers often hop as small polarons, while in our tests the electrons' masses of 12 semiconductors were 8% off HSE06's."}, "notes": ["A carrier's mass is the harmonic mean over directions.", "The distance to the next band is the least at one k-point, among the states within 0.1 eV of the edge.", "Coordinates of k are in the reciprocal axes of the conventional cell.", "The remaining notes are on the crystal's structure and ground state.", "The gap in r²SCAN is typically 20 to 30% too narrow, by our tests."], "values": {"electron_mass_mₑ": 0.47, "electron_masses_by_direction_mₑ": {"at 19° from the normal to the ab plane": 0.45, "at 19° from a": 0.46, "along b": 0.48}, "electron_density_of_states_mass_mₑ": 0.46, "effective_density_of_conduction_states_at_300_K_per_cm3": 7.9e+18, "conduction_bottom_at": "Γ", "distance_to_the_next_conduction_band_eV": 1.24, "hole_mass_mₑ": 8.0, "hole_masses_by_direction_mₑ": {"along b": 3.6, "at 10° from a": 14, "at 10° from the normal to the ab plane": 38}, "hole_density_of_states_mass_mₑ": 8.9, "effective_density_of_valence_states_at_300_K_per_cm3": 6.7e+20, "valence_top_at": "zone-boundary point k = (0.5, 0, 0)", "distance_to_the_next_valence_band_eV": 0.0}, "structure": {"cell": {"a": 5.52, "b": 9.015, "c": 11.031, "beta": 119.34}, "sites": [["Cs", "4e", 0.0448, 0.0027, 0.2922], ["Mg", "4e", 0.3381, 0.6799, 0.5815], ["P", "4e", 0.3272, 0.2011, 0.0852], ["O", "4e", 0.0314, 0.2424, 0.4846], ["O", "4e", 0.3328, 0.0314, 0.0857], ["O", "4e", 0.4132, 0.2423, 0.732], ["O", "4e", 0.4716, 0.7385, 0.9625]], "relaxed_in": "r²SCAN", "starting_structure": "a measured one from the Crystallography Open Database"}, "ground_state": {"method": "r²SCAN", "program": "dft", "energy_above_hull_meV_per_atom": 0, "magnetic_order": "none"}, "run_times": {"this_property": ["r²SCAN single point with band energies, 5 runs (28 atoms, 24 k-points): from 15 s (bands at 46 k-points) to 34 s (bands at 320 k-points) on 16 vCPUs (AMD EPYC), summing to 2.3 min.", "BoltzTraP2, band interpolation and Boltzmann transport (28 atoms, 13 bands, 500 irreducible k-points): 5 s on 4 vCPUs (AMD EPYC).", "Together these used 37 vCPU-minutes."]}}